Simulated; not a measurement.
{"property": "capture of carriers at a defect's level", "host": "4H-SiC", "formula": "SiC", "space_group": "P6_3mc", "defect": "an interstitial F next to an interstitial O", "symbol": "F_i–O_i", "level": "(+1/0)", "series": ["Capture at the levels of F_i–O_i in 4H-SiC", "Capture at the (+1/0) level of F_i in 4H-SiC, alone and with a neighbouring defect", "Capture at the (+1/0) level of O_i in 4H-SiC, alone and with a neighbouring defect"], "method": "Every value is calculated by DFT, and not measured, in our plane-wave PAW DFT code. Each is under its method's name: the screened hybrid HSE06; DD-r²SCAN, which is r²SCAN with a share of 1/ε∞ = 0.151 of unscreened exact exchange; the middle-range hybrid HISS; or plain r²SCAN, whose gap is too narrow. The cell has 160 sites, on r²SCAN's lattice, with a shifted 2×2×2 k-mesh and smooth cutoffs centred on 510 eV (HSE06 and HISS) and 570 eV (DD-r²SCAN and r²SCAN). Each charge's start came from a search of many sites, shapes and spins in r²SCAN and HSE06, on an earlier build. HSE06 relaxed those starts. To find two states that a downhill path joins, one charge's structure is then given the other charge and relaxed. Each method relaxed both states at those spins, and followed each along the line through the minima, with closed shells kept unpolarised. Lower electronic states were searched for at both minima's structures, and not at the other points. The points take a looser SCF tolerance than the default, which moved a test's energy by under 0.2 meV. Where the carrier leaves its orbital on the defect, the difference of the two curves is extended as a straight line. Levels have Kumagai and Oba's correction (Phys. Rev. B 89, 195205), and count from that method's own band edges. The ions beyond the cell are added, as a second vibration that a point charge displaces, to the relaxation energies, Huang–Rhys factors, light, barriers and cross-sections. Cross-sections follow Alkauskas, Yan and Van de Walle (Phys. Rev. B 90, 075202), on each method's anharmonic curves. All take HSE06's electron–phonon coupling with the bands within 26 meV of the edge, uncorrected for the cell's charge, and a point charge's Sommerfeld factor at HSE06's harmonic mean mass. That analysis is by our own code. There is no spin–orbit coupling, dispersion term, vibrational entropy or narrowing of the gap by vibrations.", "lab_check": {"result": "This kind missed most of the marks that were set before it was compared with measurements. Only its levels passed. The figures are HSE06's, mostly for Si, Ge and GaN, and no gate oxide or silicon nitride was checked.", "levels": "Passed in HSE06 and DD-r²SCAN, and missed in the other two. 55 of 57 were found, and missed by 0.13 eV on average (10% of the gap), and by up to 0.67. DD-r²SCAN's missed by 0.13, HISS's by 0.18 and r²SCAN's by 0.28. Differences within a host missed by 0.14 eV, which is 90% of their mean size, though those over 0.2 eV had the right sign in 93% of pairs. The only three in oxides (Ga₂O₃ and ZnO) were all about 0.4 eV too shallow (34 to 71% of their depth). HSE06's gaps of GaN and AlN are 8% too narrow, and the other hybrids' 5 to 16% too wide. Oxides' gaps may be further off.", "relaxation_energies": "Missed. 20 were too large by 0.17 eV on average (53% of the measured mean), as an offset and not a factor, and the other hybrids' were larger still. In GaN about 0.07 eV of that comes from how the measured ones are defined. Changes within a host were good to 28%, and those over 0.1 eV had the right sign in 96% of pairs. Ten phonon energies were 37% too low, largely as they leave out the ions beyond the cell.", "light": "Missed. All 16 energies were too low, by 0.45 eV on average (17%; DD-r²SCAN's missed by 12% and HISS's by 11%) and by up to 1.3 in ZnO, though changes over 0.2 eV within a host all had the right sign. Ten widths in GaN were within 11% on average, but their order was unreliable.", "cross_sections": "Missed badly. 30 of 44 got a value. The 16 that release under three times their relaxation energy were off by a median factor of 10, and by up to 10⁵. The other 14 were off by a median factor of about 6,000, and by up to 10¹⁰ or more, nearly all too low, as were all 7 at attractive centres.", "barriers": "Missed. The cross-sections' own had a value for only 11, which missed by 0.02 eV on average, or as much as their size. Of the 16 classical barriers on the curves, 8 were under 0.1 eV, and the rest were 0.12 to 2.3 eV. So a high barrier or a small cross-section here doesn't show that the real capture is slow."}, "known_error": "A random sample, of 69 levels of 25 defects, was repeated in HSE06 in a cell about twice as large, at one k-point. In gaps over 2 eV the levels moved by 0.3% of the gap on average, the relaxation energies by 1.5% of their mean and the barriers by 5% of theirs. In narrower gaps those were 1.3%, 7% and 27%, the last mostly in a few cases. Cross-sections typically moved under twofold, but at worst by over 10⁵ (in Ge). By the later, fuller set of those repeats, about one in nine distances between the minima, and one in seven Huang–Rhys factors, moved by 10% or more. Searching 26 crossings in all coordinates changed their barriers by about 20% of their mean, and lowered 5 by over 0.1 eV. In a small cell, VASP's HSE06 repeated 172 sums of the two relaxation energies to 0.3% of their mean in the wider gaps, and to 0.5% in the narrower. In one more it ended in another electronic state, and was 55% higher. A barrier that rests on an extended curve is rough. Searching 61 defects again, with three times the random moves, found a lower state at 7 of their 183 stable charges (4%).", "definitions": "Q is the mass-weighted distance along the straight line from the higher charge's minimum (x = 0) to the lower's (x = 1). A charge's relaxation energy is its energy at the other's structure above its own minimum. Its phonon energy is from the cell's curvature along Q about that minimum, and its Huang–Rhys factor counts the phonons in its relaxation. A barrier on the curves is the least classical energy at which the two states meet, with the carrier at its band's edge. Tunnelling or a crossing off the line can make a real activation energy far lower, and a repulsive centre's field adds to it. Marcus's is (released − λ)²/4λ, for the mean relaxation energy λ, where the two are within twofold. A capture is inverted if it releases more than the final charge's relaxation energy. Light's energies are vertical ones, between the level and that band's edge. They're given where they lie in the gap and both charges keep the carrier on the defect, and don't show that it glows. A width is at half height, for a Gaussian. It takes one vibration along the line for all those in the cell, and so is narrower than they would give wherever soft and stiff ones both take part. A cross-section is for direct capture by many phonons alone, into one final structure, and is the coefficient over √(3kT/m), with the density-of-states mass. It leaves out capture through excited or hydrogen-like states, other vibrations, Auger capture and light, so a real one can be far larger. The carrier is taken to be in its band, though many oxides trap holes by themselves. A host's atom between the sites, with an empty site beside it, has sometimes just swung aside by about 1 Å, with its bonds whole. A small v is a vacancy.", "notes_with_values_in_HSE06_unless_they_name_another_method": ["Some of these results are doubtful; see the notes after them."], "band_gap_eV": {"HSE06": 3.14, "DD-r²SCAN": 3.5, "HISS": 3.68, "r²SCAN": 2.61}, "level_above_valence_band_eV": {"HSE06": 1.49, "DD-r²SCAN": 1.45, "HISS": 1.79, "r²SCAN": 0.89}, "distance_between_the_minima_u½Å": {"HSE06": 2.26, "DD-r²SCAN": 2.21, "HISS": 2.19, "r²SCAN": 2.23}, "longest_move_of_an_atom_Å": {"HSE06": 0.44, "DD-r²SCAN": 0.43, "HISS": 0.42, "r²SCAN": 0.43}, "part_of_each_relaxation_energy_from_ions_beyond_the_cell_eV": 0.09, "states": [{"charge": 1, "net_spin_μB": 0, "structure_in_HSE06": "One O lies 0.76 Å from a 4-fold site of C, with 1 C at 1.38 Å and 2 Si at 1.74 to 1.86 Å. One F lies between the sites, with 1 C at 1.42 Å and 1 Si at 1.93 Å. Those two atoms are 2.06 Å apart. Of the host's other atoms, these have drawn apart: Si–C from 1.90 to 2.55 Å and C–Si from 1.88 to 2.63 Å.", "relaxation_energy_eV": {"HSE06": 1.74, "DD-r²SCAN": 1.66, "HISS": 1.93, "r²SCAN": 1.36}, "phonon_energy_meV": {"HSE06": 97, "DD-r²SCAN": 95, "HISS": 104, "r²SCAN": 88}, "Huang_Rhys_factor": {"HSE06": 18.0, "DD-r²SCAN": 17.0, "HISS": 18.0, "r²SCAN": 15.0}}, {"charge": 0, "net_spin_μB": 1, "structure_in_HSE06": "One O lies 0.84 Å from a 4-fold site of C, with 1 C at 1.39 Å and 2 Si at 1.75 to 1.76 Å. One F lies between the sites, with 3 Si at 1.79 to 2.07 Å, 3 C at 2.09 to 2.30 Å and 1 O at 2.20 Å. Those two atoms are 2.20 Å apart. Of the host's other atoms, these have drawn apart: Si–C from 1.90 to 2.72 Å.", "relaxation_is_a_rough_one_from_an_extended_curve_in": "HSE06, DD-r²SCAN, HISS and r²SCAN", "relaxation_energy_eV": {"HSE06": 2.48, "DD-r²SCAN": 2.77, "HISS": 2.93, "r²SCAN": 2.47}, "phonon_energy_meV": {"HSE06": 65, "DD-r²SCAN": 67, "HISS": 70, "r²SCAN": 63}, "Huang_Rhys_factor": {"HSE06": 38.0, "DD-r²SCAN": 41.0, "HISS": 41.0, "r²SCAN": 38.0}}], "electron_capture": {"reaction": "F_i–O_i(+1) + e⁻ → F_i–O_i(0)", "centre": "attractive", "energy_released_eV": {"HSE06": 1.65, "DD-r²SCAN": 2.05, "HISS": 1.89, "r²SCAN": 1.72}, "barrier_rests_on_an_extended_curve_in": "HSE06, DD-r²SCAN, HISS and r²SCAN", "barrier_on_the_curves_eV": {"DD-r²SCAN": 0.07, "r²SCAN": 0.09}, "Marcus's_barrier_eV": {"HSE06": 0.03, "DD-r²SCAN": 0.0, "HISS": 0.03, "r²SCAN": 0.01}, "doubts_on_the_cross_section": "An attractive centre often captures much faster through its hydrogen-like states.", "direct_multiphonon_cross_section_at_300_K_cm²": {"HSE06": 6.7e-16, "DD-r²SCAN": 3.1e-15, "HISS": 3.7e-16, "r²SCAN": 1.8e-15}, "its_range_among_the_hybrids_in_decades": 0.9, "in_HSE06": {"coupling_eV_per_u½Å": 0.023, "coupling_taken_at": "F_i–O_i(0)", "Sommerfeld_factor_at_300_K": 9.5, "coefficient_at_300_K_cm³_per_s": 1.3e-08, "cross_section_cm²": {"150 K": 1e-15, "450 K": 7.4e-16}, "its_activation_energy_near_300_K_eV": 0.0}}, "hole_capture": {"reaction": "F_i–O_i(0) + h⁺ → F_i–O_i(+1)", "centre": "neutral", "energy_released_eV": {"HSE06": 1.49, "DD-r²SCAN": 1.45, "HISS": 1.79, "r²SCAN": 0.89}, "barrier_on_the_curves_eV": {"HSE06": 0.03, "DD-r²SCAN": 0.02, "HISS": 0.01}, "Marcus's_barrier_eV": {"HSE06": 0.05, "DD-r²SCAN": 0.07, "HISS": 0.04, "r²SCAN": 0.14}, "doubts_on_the_cross_section": "In HSE06 the curves cross close to the minimum at which the coupling was taken, where a coupling that is linear in the move vanishes, so the cross-section may be off tenfold or more, mostly by being too small.", "direct_multiphonon_cross_section_at_300_K_cm²": {"HSE06": 3.5e-15, "r²SCAN": 8.2e-16}, "in_HSE06": {"coupling_eV_per_u½Å": 0.23, "coupling_taken_at": "F_i–O_i(0)", "Sommerfeld_factor_at_300_K": 1.0, "coefficient_at_300_K_cm³_per_s": 3.2e-08, "cross_section_cm²": {"150 K": 4.7e-15, "450 K": 3e-15}, "its_activation_energy_near_300_K_eV": -0.01}}, "agreement_between_methods": {"the_level_lies": {"in the gap's lower half": "HSE06, DD-r²SCAN, HISS and r²SCAN"}, "the_lower_barrier_on_the_curves_is": {"the hole's": "HSE06, DD-r²SCAN and HISS", "neither, within 0.05 eV or both too high": "r²SCAN"}, "the_electron's_capture_is": {"not inverted": "HSE06, DD-r²SCAN, HISS and r²SCAN"}, "the_hole's_capture_is": {"not inverted": "HSE06, DD-r²SCAN, HISS and r²SCAN"}, "range_of_λ_among_the_hybrids_as_percent_of_its_mean": 14}, "atoms_in_HSE06": {"orbital_that_takes_the_carrier": "By Löwdin's projections at x = 0.5 and one k-point, which can make like atoms differ, it has 56% on C1 (mostly p) and 10% on F1 (mostly p), and 3% on the half of the atoms that is furthest from the defect.", "bonds_and_near_distances_that_change_most_Å_from_+1_to_0": ["C1–F1 1.424 → 2.090", "C1–Si1 2.634 → 2.218", "Si4–F1 2.271 → 2.068", "Si3–F1 2.262 → 2.061", "Si2–F1 1.932 → 1.789", "Si2–O1 1.865 → 1.752"], "columns": "atom | place at x = 0, in Å from the defect's middle | move to x = 1, in Å | moments at x = 0 and 1, in μB | Bader charges likewise", "nearest_atoms": ["O1 | 0.01 1.00 0.25 | 0.00 0.01 -0.11 | 0.00 0.08 | -1.51 -1.55", "F1 | -0.01 -1.00 -0.25 | 0.00 -0.11 -0.21 | 0.00 0.04 | -0.80 -0.93", "C1 | 0.00 -0.20 0.93 | 0.00 0.33 0.29 | 0.00 0.48 | -0.26 -0.92", "Si1 | 0.01 2.41 1.27 | 0.00 -0.06 0.01 | 0.00 0.05 | 2.96 2.92", "Si2 | 0.00 0.45 -1.53 | 0.00 -0.09 0.04 | 0.00 0.02 | 2.94 2.99", "Si3 | 1.57 -2.30 -1.23 | -0.04 0.03 0.01 | 0.00 0.00 | 2.84 2.86", "Si4 | -1.58 -2.31 -1.24 | 0.04 0.04 0.01 | 0.00 0.00 | 2.83 2.86", "C2 | 1.61 -2.40 0.70 | -0.01 0.03 0.01 | 0.00 0.02 | -2.81 -2.81", "C3 | -1.62 -2.41 0.70 | 0.01 0.03 0.01 | 0.00 0.02 | -2.80 -2.80", "C4 | -1.58 -0.50 -1.94 | -0.04 0.00 -0.04 | 0.00 0.00 | -2.82 -2.84", "C5 | 1.57 -0.49 -1.94 | 0.04 0.00 -0.04 | 0.00 0.00 | -2.83 -2.84", "Si5 | -1.73 -0.71 1.47 | 0.07 0.05 -0.02 | 0.00 0.04 | 2.87 2.87", "C6 | 0.00 2.09 3.11 | 0.00 0.03 0.05 | 0.00 0.08 | -2.83 -2.79"]}, "curves_in_HSE06": {"columns": "x | Q in u½Å | the cell's energy in eV above its own minimum, of F_i–O_i(+1) | of F_i–O_i(0). Brackets mark a point that the curve leaves out, as one charge's electrons are changing their state there or before it, and a dash one that wasn't obtained.", "points": ["-0.49 | -1.10 | 2.671 | (4.279)", "-0.39 | -0.88 | 1.453 | (3.063)", "-0.28 | -0.63 | 0.623 | (2.236)", "-0.21 | -0.48 | 0.323 | (1.936)", "0.00 | 0.00 | 0.000 | (1.612)", "0.25 | 0.56 | 0.236 | 1.501", "0.50 | 1.13 | 0.690 | 0.694", "0.75 | 1.69 | 1.176 | 0.168", "1.00 | 2.26 | 1.648 | 0.000", "1.23 | 2.77 | 2.076 | 0.126", "1.50 | 3.38 | (2.648) | 0.580", "1.79 | 4.04 | (3.438) | 1.389", "2.09 | 4.73 | (4.611) | 2.621"]}, "host_crystal": {"primitive_cell_Å": ["3.0779 0.0000 0.0000", "-1.5390 2.6655 0.0000", "0.0000 0.0000 10.0772"], "supercell_matrix": [[0, 4, 0], [2, -1, -1], [-5, -2, 0]], "nearest_image_Å": 12.3, "means_over_directions_in_r²SCAN": {"optical_permittivity": 6.64, "static_permittivity": 10.0, "mean_longitudinal_optical_phonon_meV": 121}, "masses_of_one_band_and_valley_in_HSE06": {"electron": {"density_of_states": 0.35, "harmonic_mean": 0.34}, "hole": {"density_of_states": 1.6, "harmonic_mean": 0.68}}}, "notes_on_the_results": {"notes_with_values_in_HSE06_unless_they_name_another_method": ["At the other charge's structure F_i–O_i(+1) has a lower electronic state than the one whose values are given: by 0.12 eV in r²SCAN (net spin 0.5 μB).", "F_i–O_i(0) is never the lowest charge (a negative U), by at least 0.39 eV: +1 and -1 are equal at 1.11 eV from the valence band's edge."]}, "run_times": ["HSE06 relaxation and search for lower electronic states in our DFT code, 3 runs (162 atoms): 25 to 33 s each on one H100.", "HSE06 in our DFT code: both charges' relaxations, the points of both curves, and the searches for lower electronic states (162 atoms): 226 s on one H100.", "HSE06 relaxation of the perfect supercell, and band edges in the primitive cell, in our DFT code (160 atoms): 17 s on one H200.", "HSE06 electron–phonon couplings with the band edges in our DFT code (162 atoms): 105 s on one H100.", "DD-r²SCAN in our DFT code: both charges' relaxations, the points of both curves, and the searches for lower electronic states (162 atoms): 343 s on one H100.", "DD-r²SCAN relaxation of the perfect supercell, and band edges in the primitive cell, in our DFT code (160 atoms): 17 s on one H200.", "HISS in our DFT code: both charges' relaxations, the points of both curves, and the searches for lower electronic states (162 atoms): 264 s on one H100.", "HISS relaxation of the perfect supercell, and band edges in the primitive cell, in our DFT code (160 atoms): 24 s on one H200.", "r²SCAN in our DFT code: both charges' relaxations, the points of both curves, and the searches for lower electronic states (162 atoms): 1,695 s on 32 vCPUs (Intel Xeon 6975P-C).", "r²SCAN relaxation of the perfect supercell, and band edges in the primitive cell, in our DFT code (160 atoms): 28 s on 32 vCPUs (AMD EPYC)."]}